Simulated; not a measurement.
{"title": "Diffusion of Ti through Mo₃Si, by Mo vacancies", "series": ["Guests in Mo₃Si, on the Mo site", "Ti in silicides, on a metal's site"], "method": "Plane-wave PAW DFT in our DFT code, in a neutral periodic cell of the ideal crystal, of fixed size, at 0 K, with no zero-point energy or spin–orbit coupling. The learned potential PET-MAD-S 1.6 proposed starting structures, and gives none of the values. r²SCAN relaxed them with quicker settings: a 2×2×2 k-mesh, a smearing of 0.2 eV, coarser grids, larger cores for a host's late metals, and plane waves that fade out around 390 eV. r²SCAN's energies are single points at those structures, on a 5×5×5 mesh (interpolated from a coarser one) with that cutoff at 450 eV and a search for lower electronic and magnetic states, and are extrapolated from a smearing of 0.1 eV to none. PBEsol, RPBE and optB86b-vdW gave single points on the coarse mesh, with spin only where r²SCAN has moments and with those structures stretched to each one's own lattice, and take r²SCAN's correction for the mesh.", "search": "The potential found 6 forms and tried 51 paths between them. r²SCAN then made 7 relaxations, screened the saddles that could matter by single points, and made 9 climbing-image elastic bands, from bent starts. No saddle's vibrations were calculated. The search allows one vacancy, within 4.6 Å of the guest, and at most one host atom on a wrong site, so it leaves out clusters of vacancies. This is diffusion through the perfect lattice, while in a real film grain boundaries are often much faster.", "definitions": "The migration barrier is the highest saddle of the lowest path found on which the guest can travel without end, over the defect's lowest form. The pair has to travel as a whole, so the vacancy must also get round the guest, or leave it and come back. A binding energy is positive where the two attract. The activation energies are the highest saddle over the lone guest on its site, with and without the cost of making the vacancy, and hold at low temperature while few guests are paired. But where a vacancy costs less than the binding energy, most guests on these sites are paired in equilibrium, so the one with equilibrium vacancies counts from the pair, and equals the migration barrier. Clusters aren't allowed for. A guest that prefers another sort of site has to pay that difference too. A removed host atom goes to a reservoir at either of two limits. Each is where the host meets that pure element (body-centred cubic Mo; diamond-cubic Si) or, if that comes first, where the other element's vacancies cost nothing. Each method has its own limits, which are named as in r²SCAN. These are outer bounds, which ignore antisites, the host's other compounds and any that the guest would form. A relaxation volume is by how much the defect would swell a free crystal, and directions are on the conventional cell's three axes.", "known_errors": "Against measurements, the main method's activation energies with equilibrium vacancies, taken at a pure element's chemical potential or midway between the two and not at these records' narrower limits, were 51% off on average (2.25 eV, and at worst 101% too high, for Mo in MoSi₂) for 10 cases in TiC, ZrC, NbC, NiAl, MoSi₂, TiSi₂, CoSi₂ and TiN, and 9 were too high. That misses our mark for the values. The other functionals erred alike. The cell's size and the search's limits explain a part. The rest, which wasn't tested, is probably that real samples are off stoichiometry, and diffuse by clusters of defects or along boundaries. So diffusion in a real film may be many decades faster. The barrier wasn't checked apart from the other terms. In tests, a final mesh 1.6 times as dense moved 9 barriers by 0.01 eV on average (0.4% of their size, and 0.03 eV at most), and 21 vacancies' formation energies by 0.03 eV on average (1.4% of their size, and 0.13 eV at most). Cells of twice the size moved 14 barriers by 0.09 eV on average (3.0% of their size, and 0.39 eV at most), and 12 vacancies' formation energies by 0.07 eV on average (2.3% of their size, and 0.29 eV at most). VASP in our DFT code's place moved 7 barriers by 0.01 eV on average (0.3% of their size, and 0.02 eV at most), and 4 vacancies' formation energies by 0.01 eV on average (0.3% of their size, and 0.02 eV at most). The search can miss a lower path or form. Of 53 routes that a test searched again, twice as hard and with other potentials, 4 ended with a saddle or a resting form over 0.1 eV lower, and 2 with one that much higher, by up to 23% of the barrier. Binding energies are less sure in proportion. The denser mesh moved 7 of them by 0.03 eV on average (9% of their size, and 0.06 eV at most), and the larger cells moved 10 by 0.04 eV (10%, and 0.14 eV at most).", "host": {"name": "Mo₃Si", "structure": "Cr₃Si type (A15)", "space_group": "Pm-3n (223)", "r²SCAN lattice constants, Å": [4.884, 4.884, 4.884], "r²SCAN bulk modulus, GPa": 264, "supercell": "128 sites, at least 13.81 Å from their images", "formation energy, eV per atom": {"r²SCAN": -0.33, "PBEsol": -0.37, "RPBE": -0.31, "optB86b-vdW": -0.31}, "r²SCAN mean Bader charges, e": {"Mo": 0.21, "Si": -0.62}, "r²SCAN chemical potentials, in eV from the pure elements'": {"Mo-rich": {"Mo": 0.0, "Si": -1.32}, "Si-rich": {"Mo": -0.44, "Si": 0.0}}}, "values": {"migration barrier, eV": {"r²SCAN": 3.24, "PBEsol": 3.18, "RPBE": 2.95, "optB86b-vdW": 3.02}, "vacancy's formation energy, eV": {"against pure Mo": {"r²SCAN": 2.22, "PBEsol": 2.33, "RPBE": 2.03, "optB86b-vdW": 2.16}, "Mo-rich": {"r²SCAN": 2.22, "PBEsol": 2.33, "RPBE": 2.03, "optB86b-vdW": 2.16}, "Si-rich": {"r²SCAN": 1.78, "PBEsol": 1.83, "RPBE": 1.62, "optB86b-vdW": 1.75}}, "activation energy with equilibrium vacancies, eV": {"Mo-rich": {"r²SCAN": 5.51, "PBEsol": 5.55, "RPBE": 5.01, "optB86b-vdW": 5.22}, "Si-rich": {"r²SCAN": 5.07, "PBEsol": 5.05, "RPBE": 4.6, "optB86b-vdW": 4.82}}, "binding energy of the lowest pair, eV": {"r²SCAN": -0.05, "PBEsol": -0.04, "RPBE": -0.03, "optB86b-vdW": -0.04}, "activation energy at a fixed concentration of vacancies, eV": {"r²SCAN": 3.29, "PBEsol": 3.22, "RPBE": 2.98, "optB86b-vdW": 3.06}, "r²SCAN binding energy of a pair 4.57 Å apart, eV": -0.05, "the path's highest hop that moves the guest": {"in which": "the guest moves 2.99 Å", "its top over the lowest pair, eV": {"r²SCAN": 3.07, "PBEsol": 3.0, "RPBE": 2.79, "optB86b-vdW": 2.89}}, "directions": "That barrier is for travel in all three dimensions.", "agreement": "r²SCAN, PBEsol, RPBE and optB86b-vdW put the migration barrier from 2.95 to 3.24 eV, a spread of 9% of r²SCAN's value."}, "rates": {"about": "Each is log₁₀ of a rate in s⁻¹, as ν exp(−E/kT) with that functional's energy. ν is 4.2 THz, the frequency in a sine-shaped well of the limiting hop's r²SCAN height, length and mass. That leaves out the entropy and the number of equivalent hops, which can add two or more decades, and an error of 0.1 eV is 0.75 decades at 400 °C.", "one pair's passages over the highest saddle": {"100 °C": {"r²SCAN": -31.2, "PBEsol": -30.3, "RPBE": -27.2, "optB86b-vdW": -28.2}, "400 °C": {"r²SCAN": -11.7, "PBEsol": -11.2, "RPBE": -9.4, "optB86b-vdW": -10.0}, "800 °C": {"r²SCAN": -2.6, "PBEsol": -2.3, "RPBE": -1.2, "optB86b-vdW": -1.6}}}, "the lowest form, in r²SCAN": {"form": "The guest is on a site of Mo, 0.03 Å from its centre. Empty site: Mo (4.5 Å from the guest).", "guest's nearest atoms' distances, Å": {"Mo": [2.43, 2.43, 2.96, 2.97, 2.97, 2.98, 3.0, 3.01, 3.01, 3.05], "Si": [2.71, 2.72, 2.72, 2.73]}, "guest's Bader charge, e": 1.21, "guest's Bader volume, Å³": 9.4, "guest's moment, μB": 0.0, "relaxation volume, Å³": -6.0, "atoms around the guest (x y z from it, Å)": "Mo 2.43 0.01 0.00; Mo -2.43 0.03 0.00; Si -1.20 0.01 -2.43; Si 1.21 2.43 -0.02; Si -1.22 0.03 2.43; Si 1.21 -2.44 -0.03; Mo 1.22 1.14 -2.45; Mo -1.24 -2.41 -1.23; Mo 1.22 -1.19 2.44; Mo -1.23 -2.42 1.23; Mo 1.22 1.25 2.44; Mo -1.22 2.46 -1.23; Mo -1.22 2.47 1.22; Mo 1.21 -1.38 -2.44"}, "the highest saddle, in r²SCAN": {"on a hop in which": "an atom of Mo moves 3.01 Å", "that atom's nearest atoms' distances, Å": {"Si": [2.44, 2.44], "Mo": [2.45, 2.46, 2.54, 2.99, 3.04]}, "guest's nearest atoms' distances, Å": {"Mo": [2.43, 2.45, 2.92, 2.97, 3.02, 3.03, 3.04, 3.04, 3.04], "Si": [2.68, 2.68, 2.71, 2.75]}, "guest's Bader charge, e": 1.21, "guest's Bader volume, Å³": 9.7, "guest's moment, μB": 0.0, "relaxation volume, Å³": -1.9, "atoms around the guest (x y z from it, Å)": "Mo 2.43 -0.03 -0.06; Mo -2.45 -0.03 -0.07; Si -1.36 -0.23 2.30; Si 1.22 2.39 -0.03; Si 1.21 -2.43 -0.02; Si -1.21 -0.02 -2.47; Mo 1.21 -1.07 2.43; Mo -1.23 2.41 -1.21; Mo 1.22 1.18 -2.49; Mo -1.24 -2.52 1.16; Mo -1.31 2.42 1.28; Mo 1.22 -1.25 -2.49; Mo -1.22 -2.48 -1.28"}, "path": {"about": "Energies here are r²SCAN's with the quicker settings, over form A, which is the lowest with the final ones. These hops can be repeated without end, and each round advances the guest by 2.44 Å along [1 0 0] on average.", "forms": {"A": {"energy, eV": 0.0, "form": "The guest is on a site of Mo, 0.03 Å from its centre. Empty site: Mo (4.5 Å from the guest)."}, "B": {"energy, eV": 0.19, "form": "The guest is on a site of Mo, 0.01 Å from its centre. Empty site: Mo (3.0 Å from the guest)."}}, "hops": [{"from": "A", "to": "B", "in which": "an atom of Mo moves 3.01 Å", "top, eV": 3.21}, {"from": "B", "to": "B", "in which": "the guest moves 2.99 Å", "top, eV": 3.05}, {"from": "B", "to": "B", "in which": "an atom of Mo moves 2.12 Å", "top, eV": 1.61}, {"from": "B", "to": "B", "in which": "the guest moves 2.99 Å", "top, eV": 3.05}, {"from": "B", "to": "A", "in which": "an atom of Mo moves 2.07 Å", "top, eV": 1.47}]}, "run_times": ["r²SCAN relaxation of the perfect supercell, in our DFT code (128 atoms): 153 s on 16 vCPUs (Intel Xeon).", "r²SCAN single points at the full cutoff, on the fine mesh with a search for lower electronic states, and on the coarse mesh, in our DFT code, 8 runs (127 to 128 atoms): 44 to 50 s each on one H100.", "single points in PBEsol, RPBE, optB86b-vdW, in our DFT code, 4 runs (127 to 128 atoms): 12 to 45 s each on one H100.", "relaxations of a reference crystal or molecule in each functional, in our DFT code, 8 runs (1 to 8 atoms): 5 to 21 s each on 8 vCPUs (AMD EPYC).", "a search for forms and paths with the learned potential PET-MAD-S 1.6, which only proposes structures (127 atoms): 921 s on 8 vCPUs (AMD EPYC).", "a stretch of the search for the lowest path, which is many r²SCAN relaxations and elastic bands, in our DFT code (127 atoms): 201 s on one H100.", "a search for single sites' forms with the learned potential PET-MAD-S 1.6, which only proposes structures, 2 runs (127 to 128 atoms): 64 to 691 s each on 4 vCPUs (AMD EPYC, Intel Xeon).", "r²SCAN relaxations of one site, in our DFT code, 2 runs (127 to 128 atoms): 131 to 212 s each on 8 vCPUs (AMD EPYC)."]}